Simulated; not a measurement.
{"formula": "Y2MgN", "space_group": "P6_3/mmc", "property": "magnetic ground state among collinear orders", "method": {"name": "r²SCAN", "program": "dft", "known_error": "On metals with no moment on V to Ni or in an f shell in our tests, it told rightly whether a magnet has a net moment or is an antiferromagnet in 4 of 7, gave moments to 7 of 18 that have no magnetic order, and made weak magnets' moments several times too large. Its competing phases and elements may have used one too. Put on one zero, their energies agreed within 0.13 meV per atom in nine of ten, but about one magnetic run in fifty ended in another state."}, "notes": ["The moments are spins alone, and a site's is that within a sphere whose radius is about 0.4 of its atom's shortest bond."], "caution": "Some of these results are doubtful; see the notes after them.", "structure": {"cell": {"a": 3.478, "c": 16.866}, "sites": [["Y", "4f", "1/3", "2/3", 0.5788], ["Mg", "2c", "1/3", "2/3", 0.25], ["N", "2a", 0, 0, 0]], "relaxed_in": "r²SCAN", "starting_structure": "a calculated one from the Alexandria database"}, "values": {"magnetic_order": "antiferromagnetic", "kind_of_order_is_decided_in_this_method": true, "net_moment_μB_per_formula_unit": 0.0, "site_moments_μB": {"Y": [0.12, -0.12]}, "list_of_orders": [{"order": "the ground state's order", "energy_meV_per_magnetic_atom": -5.9}, {"order": "parallel spins", "energy_meV_per_magnetic_atom": 0}, {"order": "no moments", "energy_meV_per_magnetic_atom": 41}]}, "ground_state": {"method": "r²SCAN", "program": "dft", "energy_above_hull_meV_per_atom": 112}, "notes_on_the_results": {"notes": ["By their coarse meshes of k-points, the list's energies can be several meV off.", "Spins are parallel out to 4.82 Å, and opposed in all of the Y–Y pairs at 5.77 Å and in none at 5.94 Å. The spins form (001) layers 2.7 to 5.8 Å apart, two up and two down. The pairs that N bridges at over 140° are Y–N–Y at 4.82 Å (180°), all parallel. Only some starts reach its moments, and DFT often gives such a metal moments that the real one lacks, so this one's may not be real.", "This is the lowest state found from seven collinear starts. The list's distances and energies, per Y, are from rougher runs with fewer k-points, on the structure relaxed from parallel spins. With the two compared states relaxed and with the full k-points, this state lies 7.9 meV per Y below parallel spins."]}}